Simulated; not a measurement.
{"formula": "La2Ir3Sn5", "space_group": "Cmc2_1", "property": "Mössbauer parameters", "of": {"nucleus": "193Ir"}, "method": {"name": "r²SCAN", "program": "dft", "known_error": "These runs use's own PAW data, which differ from the ground state's."}, "notes": ["Spin–orbit coupling is left out, which can move the gradients at and beside Ir and Sn. In our tests it moved some heavy elements' by next to nothing, and Bi's in Bi₂Se₃ by over half."], "caution": "Some of these results are doubtful; see the notes after them.", "values": {"sites": {"Ir1": {"isomer_shift_mm_per_s": 0.14, "quadrupole_splitting_mm_per_s": 1.94, "Vzz_1e21_V_per_m2": 12.0, "asymmetry": 0.54, "Vzz_axis": "along c (towards a neighbouring Sn)"}, "Ir2": {"isomer_shift_mm_per_s": -0.5, "quadrupole_splitting_mm_per_s": 0.33, "Vzz_1e21_V_per_m2": 2.06, "asymmetry": 0.38, "Vzz_axis": "towards a neighbouring Sn"}, "Ir3": {"isomer_shift_mm_per_s": -0.17, "quadrupole_splitting_mm_per_s": 1.1, "Vzz_1e21_V_per_m2": 7.11, "asymmetry": 0.08, "Vzz_axis": "at 82° to its shortest bond (to Sn)"}}, "mean_isomer_shift_mm_per_s": -0.18}, "structure": {"cell": {"a": 4.527, "b": 26.799, "c": 7.356}, "sites": [["La", "4a", 0, 0.0244, 0], ["La", "4a", 0, 0.3272, 0.0278], ["Ir", "4a", 0, 0.1068, 0.7462], ["Ir", "4a", 0, 0.2766, 0.5353], ["Ir", "4a", 0, 0.4484, 0.7828], ["Sn", "4a", 0, 0.0968, 0.3745], ["Sn", "4a", 0, 0.2059, 0.8264], ["Sn", "4a", 0, 0.2104, 0.2441], ["Sn", "4a", 0, 0.3779, 0.4962], ["Sn", "4a", 0, 0.4508, 0.1627]], "relaxed_in": "r²SCAN", "starting_structure": "a calculated one from the Alexandria database"}, "ground_state": {"method": "r²SCAN", "program": "dft", "energy_above_hull_meV_per_atom": 0, "magnetic_order": "none"}, "notes_on_the_results": {"notes": ["The parameters are for atoms at rest. Velocities are for the γ ray of 73 keV. The splitting has the sign of eQVzz, for the ground level's tabulated quadrupole moment Q of +751 mb (Stone, IAEA, INDC(NDS)-0833, 2021). A site's number counts its element's sites in the structure's order.", "At Ir2, a coarser mesh of k-points changes the quadrupole splitting by 0.05 mm/s.", "By Löwdin's projections in the DFT code, Ir1's d orbitals hold 8.16 electrons, and dxy + dx²−y² − (dxz + dyz)/2 − dz² is +0.04, with z along the axis of Vzz; Ir2's d orbitals hold 8.20 electrons, and dxy + dx²−y² − (dxz + dyz)/2 − dz² is −0.04, with z along the axis of Vzz; Ir3's d orbitals hold 8.17 electrons, and dxy + dx²−y² − (dxz + dyz)/2 − dz² is +0.05, with z along the axis of Vzz. These counts move charge from anions to cations, so they compare only between sites with like neighbours, and to about 0.03 electron. A positive imbalance makes Vzz more positive, but uneven p orbitals, which aren't counted, often outweigh it.", "The isomer shift is against Ir metal, from the density at the nucleus by a straight line that is fitted to the measured shifts of 7 sites. So few sites make the known error itself unsure, and five of them are complex ions, which we calculated in salts of our own choice.", "The remaining notes are on the crystal's structure and ground state.", "Learned potentials relaxed some other structures of this formula and put them higher, and DFT didn't calculate them, so one may still be lower."]}, "run_times": {"this_property": ["r²SCAN single point with electric field gradients (20 atoms, 450 k-points): 5.3 min on 16 vCPUs (Intel Xeon).", "r²SCAN single point with electric field gradients on a coarser k-mesh as a check (20 atoms, 288 k-points): 5.8 min on 4 vCPUs (Intel Xeon).", "r²SCAN single point (20 atoms, 288 k-points): 96 s on 16 vCPUs (Intel Xeon).", "Together these used 2.2 vCPU-hours."]}}